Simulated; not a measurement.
{"formula": "Rb2AgAs3Se6", "space_group": "P2_1/c", "property": "point defect", "of": {"defect": "N on Se's site", "site": ["Se", "4e", 0.2241, 0.1051, 0.9182]}, "method": {"name": "r²SCAN+rVV10 supercell at one k-point, searched from several starting structures in PBEsol, corrected for its size, and set against HSE06's band edges", "program": "VASP 6.6.1, with our DFT code for the band edges and the permittivity, and pydefect 0.10.1 for the correction", "known_error": "Twenty-four acceptors' levels were 0.26 eV from measured ones on average, and mostly too deep; formation energies were 0.5 eV off for Schottky and Frenkel pairs, nearly all in halides, and a like calculation of neutral oxygen vacancies was 0.8 eV off."}, "notes": ["N₂ is taken as no richer than at 1000 K and 1 bar, and all else is at 0 K.", "The remaining notes are on the crystal's structure and ground state.", "r²SCAN+rVV10 puts Cu's and Ag's filled d levels too high, so such a compound's gap is typically 0.6 to 1.1 eV too narrow, and can close."], "caution": "Some of these results are doubtful; see the notes after them.", "values": {"host_band_gap_eV": 2.14, "stable_charges": [0, -1], "further_charges_may_be_stable": true, "transition_levels": [{"charges": "0/-1", "above_valence_band_eV": null, "below_conduction_band_eV": null}], "formation_energy_with_fermi_level_at_valence_band_top_eV": {"+1": 3.17, "0": null, "-1": 3.37}, "formation_energy_with_fermi_level_in_mid_gap_eV": 2.3, "growth_for_these_energies": {"favours_the_defect": "most", "chemical_potentials_from_elements_at_0_K_eV": {"N": -1.03, "Se": -0.36}, "in_equilibrium_with": ["elemental As", "N₂ gas at 1000 K and 1 bar", "solid RbAg₃Se₂ from the Materials Project", "solid Rb₃AsSe₄ from the Materials Project"]}, "unpaired_electrons": {"0": 1, "-1": 0}}, "structure": {"cell": {"a": 12.712, "b": 7.702, "c": 18.233, "beta": 128.44}, "sites": [["Rb", "4e", 0.0799, 0.1105, 0.2328], ["Rb", "4e", 0.2763, 0.6299, 0.6104], ["Ag", "4e", 0.0285, 0.0057, 0.425], ["As", "4e", 0.2811, 0.0905, 0.6541], ["As", "4e", 0.3399, 0.5442, 0.3684], ["As", "4e", 0.3898, 0.1613, 0.5065], ["Se", "4e", 0.0858, 0.2358, 0.0505], ["Se", "4e", 0.1578, 0.6783, 0.231], ["Se", "4e", 0.2241, 0.1051, 0.9182], ["Se", "4e", 0.2531, 0.5832, 0.9567], ["Se", "4e", 0.3855, 0.2113, 0.8086], ["Se", "4e", 0.4567, 0.2354, 0.6606]], "relaxed_in": "r²SCAN+rVV10", "starting_structure": "a measured one from the Crystallography Open Database"}, "ground_state": {"method": "r²SCAN+rVV10", "program": "our DFT code", "energy_above_hull_meV_per_atom": 0, "magnetic_order": "none"}, "notes_on_the_results": {"notes": ["Charges from +1 to −1 were calculated, in a supercell of 96 atoms whose images lie 14.9 Å apart. There, at one mean-value k-point, away from Γ, VASP relaxed ten defect structures with PBEsol, and then, with r²SCAN+rVV10, the best at each charge that the defect held. A relaxation stops, often at its first step in the second functional, once it is predicted to gain under 4 meV more in the first or 8 meV in the second, and that gain is counted. One that runs out of steps may have up to 50 meV left. The size correction (after Kumagai and Oba) uses a static permittivity of 8.1 to 10.9 by axis. Of three sites it is on the one that is lowest at a charge of −1, by 0.75 and 0.96 eV in PBEsol. Its other charges were started only there, and on another site its levels may differ. Of the six sites that Se has, only three were calculated.", "Aligned by the mean electrostatic potential, HSE06's valence-band top lies 0.30 eV below r²SCAN+rVV10's, and its conduction-band bottom 0.27 eV above r²SCAN+rVV10's, whose gap is 1.57 eV with the supercell's settings. Unless it is said below, a deep level stays put while those edges move, so its depth changes by that edge's shift.", "No positive state was found to be stable in the gap (though the crossing (+1/0) lies only 0.39 eV inside the valence band). It isn't clear whether one of its orbitals shifts with a band edge from r²SCAN to HSE06, which leaves its acceptor level (between 0.29 and 0.59 eV above the valence-band top) unsettled.", "At a charge of −1, it has 2 As at 1.83 Å and 2 Rb at 3.00 to 3.49 Å, where Se had 2 As at 2.45 Å and 2 Rb at 3.46 Å, and lies 0.5 Å off the site. At a charge of 0, with one unpaired electron, it has 2 As at 1.82 to 1.85 Å and 2 Rb at 3.05 to 3.57 Å, where Se had 2 As at 2.45 Å and 2 Rb at 3.46 Å, and lies 0.5 Å off the site.", "At a charge of 0 the defect can capture an electron from the conduction-band bottom, which frees 1.55 eV. Its luminescence isn't settled, since its level (0/−1) turns on whether one of its orbitals moves with a band edge, which is in doubt, so these numbers are only for information. The atoms then move, by 2.1 amu^½ Å in mass-weighted distance, and give 0.14 eV to phonons, so the emission peaks at 1.41 eV. Of that relaxation, 0.06 eV is the correction for the cell's size, mostly for the ions' polarisation beyond it. The motion and its forces are only those within the cell. By the forces that set off that motion, the phonons' mean energy is 25 meV, and so the Huang–Rhys factor is 5.8. That makes the band 0.14 eV wide at half its height in the cold, and 0.21 eV at 300 K. The two states' parabolas cross 3.5 eV up, which is the classical barrier to capture without light. Any error in HSE06's gap passes into these energies.", "These further numbers aren't settled. At a charge of 0 the search for a trapped hole found one that is bound by 0.65 eV, but only 24% of it lies on its leading atom. The distortion that traps the hole costs 0.34 eV, so that its light would peak at 1.15 eV.", "These numbers aren't settled, and are only for information. With the Fermi level at the valence-band top, the formation energy came out at 2.78 eV at a charge of 0. Counted from the valence-band top, the runs put the level (0/−1) at 0.59 eV.", "At a charge of +1, where it isn't stable, the last carriers may be the band's own, which only so small a cell holds near the defect. Only the nearest neighbours are listed, so longer bonds may be left out."]}, "run_times": {"this_property": ["Our DFT code, r²SCAN single point, 2 runs (48 atoms): 16 s (12 k-points) and 36 s (32 k-points) on 16 vCPUs (Intel Xeon).", "Our DFT code, r²SCAN single point with band energies, 4 runs (48 atoms): from 36 s (18 k-points, bands at 4 k-points) to 1.9 min (12 k-points, bands at 43 k-points) on 16 vCPUs, summing to 4.4 min.", "Our DFT code, HSE06 single point with band energies (48 atoms, 4 k-points, bands at 3 k-points): 3.0 h on 32 vCPUs (Intel Xeon).", "Our DFT code, r²SCAN DFPT Γ-point phonons, permittivity and Born charges with their ground state (48 atoms, 12 k-points, further k-points of its own for the field's response): 9.8 min on 16 vCPUs (Intel Xeon).", "pydefect, finite-size charge corrections, 21 runs: 2 to 4 s each on 4 vCPUs, summing to 50 s.", "Its runs, timed or not, include those on the perfect crystal, and any on an element, but not those behind its hull of competing phases."]}}